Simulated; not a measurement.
{"formula": "WCoIr2", "space_group": "Amm2", "property": "orbital make-up of the electronic states", "method": {"name": "r²SCAN, with Löwdin's projections of the states", "program": "our DFT code", "known_error": "In our tests on 61 crystals, our DFT code and VASP agreed within 0.05 eV on a centre and 1 point on a share nine times in ten, but another choice of orbitals often changes a share by 10 to 60% of itself, and typically moves a centre by 0.1 eV, or by 0.3 for an early metal's d and 0.7 for a metal's p."}, "notes": ["Our DFT code projects the states on free atoms' orbitals, made orthogonal by Löwdin's method, and our own script averages over energy, so counts and shares are approximate.", "A shell's centre is the mean energy of the middle 80% of its filled states, over all its element's atoms, and its marks are the means around their 10% and 90% points. Its count includes its share of the bonds, so a formally empty shell has one too.", "Energies are from the Fermi level, and states are counted down to −12 eV, or −17 for W 5d. A shell may have gaps between its marks, so its centre is a mean and needn't be a level. Weight in a distant band can pull a mark far out, and the centre too.", "Densities of states are of both spins, and are converged to about 5%, except beside narrow peaks and in dips. Those at the Fermi level are averaged over about 0.1 eV, so beside a steep edge they take in its tail.", "The rest of the states lies in shells that aren't named, such as most elements' outer s, or in no orbital, as between the atoms. Most metals' empty p shells aren't projected on, so their neighbours' counts and shares take in part of that weight.", "These states are calculated without spin–orbit coupling, which would split Ir 5d and W 5d.", "The remaining notes are on the crystal's structure and ground state.", "r²SCAN puts the magnetic metals Cr, Fe and Co too low in energy beside many of their compounds, so one that has been made can seem unstable, most of all where that element is among its competing phases.", "r²SCAN can give a metal moments that are too large, or that the real one lacks, and can choose the wrong order."], "values": {"filled_shells": {"W 5d": {"electrons_per_atom": 4.9, "centre_eV": -3.79, "lower_mark_eV": -6.7, "upper_mark_eV": -1.2}, "Co 3d": {"electrons_per_atom": 7.7, "centre_eV": -2.53, "lower_mark_eV": -4.9, "upper_mark_eV": -0.9}, "Ir 5d": {"electrons_per_atom": 7.9, "centre_eV": -4.06, "lower_mark_eV": -6.7, "upper_mark_eV": -1.3}}, "states_at_the_fermi_level_per_eV_per_atom": 0.5, "mean_states_per_eV_per_atom_in_ranges_from_the_fermi_level": {"−1.5 to 0 eV": 0.81, "−0.3 to 0 eV": 0.44, "0 to 0.3 eV": 0.53, "0 to 1.5 eV": 0.82}, "shares_at_the_fermi_level_percent": {"Ir 5d": 45, "Co 3d": 26, "W 5d": 18, "the rest": 10}, "states_at_the_fermi_level_per_eV_per_atom_of_its_element": {"W 5d": 0.36, "Co 3d": 0.52, "Ir 5d": 0.44}}, "structure": {"cell": {"a": 4.315, "b": 5.438, "c": 9.352}, "sites": [["W", "2a", 0, 0, 0], ["W", "2b", 0.5, 0, 0.3301], ["Co", "4d", 0, 0.2468, 0.2488], ["Ir", "2a", 0, 0, 0.4978], ["Ir", "2b", 0.5, 0, 0.8337], ["Ir", "4e", 0.5, 0.2498, 0.5896]], "relaxed_in": "r²SCAN", "starting_structure": "a calculated one from the Open Quantum Materials Database"}, "ground_state": {"method": "r²SCAN", "program": "our DFT code", "energy_above_hull_meV_per_atom": 36, "magnetic_order": "antiferromagnetic"}, "notes_on_the_results": {"notes": ["Within 1.5 eV of the Fermi level the density of states, per eV and atom and averaged over about 0.1 eV, is highest (1.38) at the lower end of that range. Within 1.5 eV of the Fermi level it is lowest (0.40) at −0.40 eV."]}, "run_times": {"this_property": ["Our DFT code, r²SCAN single point with density of states (16 atoms, 224 k-points, 1,260-point k-mesh for the density of states, spin-polarised): 3.1 min on 16 vCPUs (Intel Xeon)."]}}